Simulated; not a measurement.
{"formula": "Sn2(SO4)3", "space_group": "P-1", "property": "point defect", "of": {"defect": "Sn vacancy", "site_is_one_of": [["Sn", "1a", 0, 0, 0], ["Sn", "1b", 0, 0, 0.5], ["Sn", "2i", 0.2069, 0.4897, 0.2432]]}, "method": {"name": "r²SCAN+rVV10 supercell at one k-point, searched from several starting structures in PBEsol, corrected for its size, and set against HSE06's band edges", "program": "VASP 6.6.1, with our DFT code for the band edges and the permittivity, and pydefect 0.10.1 for the correction"}, "notes": ["Charges from +2 to −4 were calculated, in a supercell of 102 atoms whose images lie 10.5 Å apart. There, at one mean-value k-point, away from Γ, VASP relaxed 25 defect structures with PBEsol, and then, with r²SCAN+rVV10, the best at each charge that the defect held. A relaxation stops, often at its first step in the second functional, once it is predicted to gain under 4 meV more in the first or 8 meV in the second, and that gain is counted. One that runs out of steps may have up to 50 meV left. The size correction (after Kumagai and Oba) uses a static permittivity of 7 to 23 by axis.", "Only the nearest neighbours are listed, so longer bonds may be left out.", "The remaining notes are on the crystal's structure and ground state.", "The gap in r²SCAN+rVV10 is typically 20 to 30% too narrow, by our tests."], "caution": "Some of these results are doubtful; see the notes after them.", "values": {"stable_charges": null, "transition_levels": null, "formation_energy_with_fermi_level_at_valence_band_top_eV": null, "formation_energy_with_fermi_level_in_mid_gap_eV": null}, "structure": {"cell": {"a": 4.828, "b": 8.041, "c": 12.093, "alpha": 88.97, "beta": 86.57, "gamma": 73.51}, "sites": [["Sn", "1a", 0, 0, 0], ["Sn", "1b", 0, 0, 0.5], ["Sn", "2i", 0.2069, 0.4897, 0.2432], ["S", "2i", 0.1391, 0.8409, 0.7505], ["S", "2i", 0.3719, 0.289, 0.513], ["S", "2i", 0.3667, 0.2824, 0.9563], ["O", "2i", 0.0395, 0.6986, 0.7107], ["O", "2i", 0.0642, 0.0672, 0.157], ["O", "2i", 0.1186, 0.9751, 0.6612], ["O", "2i", 0.1901, 0.3638, 0.6081], ["O", "2i", 0.2048, 0.3621, 0.0552], ["O", "2i", 0.2842, 0.1395, 0.4661], ["O", "2i", 0.2966, 0.114, 0.9317], ["O", "2i", 0.3105, 0.7709, 0.0259], ["O", "2i", 0.3234, 0.7882, 0.4485], ["O", "2i", 0.3208, 0.3906, 0.8582], ["O", "2i", 0.3857, 0.4062, 0.4214], ["O", "2i", 0.4337, 0.7841, 0.7851]], "relaxed_in": "r²SCAN+rVV10", "starting_structure": "a calculated one from the Open Quantum Materials Database"}, "ground_state": {"method": "r²SCAN+rVV10", "program": "our DFT code", "energy_above_hull_meV_per_atom": 5, "magnetic_order": "none"}, "notes_on_the_results": {"notes": ["The band edges are HSE06's, by our DFT code, 4.6 eV apart. Aligned by the mean electrostatic potential, HSE06's valence-band top lies 0.52 eV below r²SCAN+rVV10's, and its conduction-band bottom 0.38 eV above r²SCAN+rVV10's, whose gap is 3.72 eV with the supercell's settings. These values leave out spin–orbit coupling, which hardly changes the ground state's gap. Unless it is said below, a deep level stays put while those edges move, so its depth changes by that edge's shift.", "The defect's levels aren't settled, since at a charge of +2 and +1 the whole cell rearranged. Started from the same rearrangement, the perfect supercell gains nothing that matters in PBEsol, so the rearrangement is the defect's own, and reaches too far for this cell.", "The study goes on without counting those runs of the defect, so none of the numbers below is settled. As the Fermi level rises through the gap, the defect's charge goes from 0 to −2, then −4. (0/−2) lies 1.89 eV above the valence-band top and 2.73 eV below the conduction-band bottom. It takes more than one electron at once (negative U), and there the charge −1 lies 0.30 eV higher. (−2/−4) lies 2.20 eV above the valence-band top and 2.42 eV below the conduction-band bottom. It takes more than one electron at once (negative U), and there the charge −3 lies 0.35 eV higher.", "At a charge of 0, one O atom nearby moves 2.3 Å, and then has 1 S at 1.44 Å, while 4 other O atoms move 1.6 to 2.2 Å away from the site, and 4 atoms have between them formed 2 O–Sn bonds of 1.98 to 2.22 Å. At a charge of −2, one O atom nearby moves 2.1 Å, and then has 1 S at 1.44 Å, while 2 other O atoms move 1.6 to 2.0 Å away from the site, and one O and one Sn have formed a bond of 1.98 Å. At a charge of −4, its 6 nearest O (at first 2.05 Å away) move by 0.1 to 0.4 Å outwards.", "Formation energy, not settled: 2.68 eV with the Fermi level in mid-gap (3.74 eV at the valence-band top and −6.56 eV at the conduction-band bottom), under the conditions of growth that favour the defect most, with a chemical potential, counted from the element at 0 K, of −2.30 eV for Sn, in equilibrium with elemental S, solid SnO₂ from the Materials Project and solid Sn(SO₄)₂ from the Materials Project. Where the energy is below zero, the defect would form until it had moved the Fermi level. These energies put the crystal 5 meV per atom above its competing phases of other formulas, which is within the functional's error, so it is taken as level with them, which narrows the chemical potentials' range or fixes them.", "At a charge of 0 the defect can capture an electron from the conduction-band bottom, which frees 2.43 eV. Its luminescence isn't settled, since its levels aren't, so these numbers are only for information. The atoms then move, by 9.7 amu^½ Å in mass-weighted distance, and give 1.70 eV to phonons, so the emission peaks at 0.73 eV. Of that relaxation, 0.37 eV is the correction for the cell's size, mostly for the ions' polarisation beyond it. The motion and its forces are only those within the cell. By the forces that set off that motion, the phonons' mean energy is 37 meV, and so the Huang–Rhys factor is 46. That makes the band 0.59 eV wide at half its height in the cold, and 0.75 eV at 300 K. The two states' parabolas cross 0.08 eV up, which is the classical barrier to capture without light. Any error in HSE06's gap passes into these energies. This capture is at the level (0/−1), 2.19 eV above the valence-band top and 2.43 eV below the conduction-band bottom. That isn't among the levels above, since the state at a charge of −1 misses being stable by 0.30 eV where it comes nearest. In that state, with one unpaired electron and 51% of the atoms' spin on one Sn, one O atom nearby moves 2.3 Å, and then has 1 S at 1.44 Å, while 2 other O atoms move 1.7 to 2.1 Å away from the site, and one O and one Sn have formed a bond of 1.98 Å.", "At a charge of +2, +1 and 0 at least one starting structure didn't settle, or rearranged the whole cell, and is left out. It didn't settle on every site, so a lower one may have been missed.", "These further numbers aren't settled. States at a charge of +2 and +1 aren't counted, since the whole cell rearranged. If they are counted, then by r²SCAN+rVV10's own states, at +2, +1, 0, −1, −2, −3 and −4, (+2/+1) lies 0.89 eV above the valence-band top, and (+1/0) lies 1.06 eV above the valence-band top."], "on_the_method": {"known_error": "This sort of defect wasn't checked systematically, but donors' levels deeper than 0.1 eV were 0.4 eV from measured ones on average, and anion vacancies' 0.6 eV; formation energies were 0.5 eV off for Schottky and Frenkel pairs, nearly all in halides, and a like calculation of neutral oxygen vacancies was 0.8 eV off."}}, "run_times": {"this_property": ["Our DFT code, r²SCAN single point, 2 runs (34 atoms): 9 s (24 k-points) and 26 s (96 k-points) on 16 vCPUs (AMD EPYC).", "Our DFT code, r²SCAN single point with band energies, 4 runs (34 atoms): from 18 s (48 k-points, bands at 4 k-points) to 66 s (24 k-points, bands at 74 k-points) on 16 vCPUs (AMD EPYC), summing to 2.2 min.", "Our DFT code, HSE06 single point with band energies (34 atoms, 16 k-points, bands at 5 k-points): 4.7 min on 16 vCPUs (AMD EPYC).", "Our DFT code, r²SCAN DFPT Γ-point phonons, permittivity and Born charges with their ground state (34 atoms, 24 k-points, further k-points of its own for the field's response): 2.3 min on 16 vCPUs (AMD EPYC).", "pydefect, finite-size charge corrections, 31 runs: 2 to 4 s each on 4 vCPUs, summing to 96 s.", "Its runs, timed or not, include those on the perfect crystal, and any on an element, but not those behind its hull of competing phases."]}}